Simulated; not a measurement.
{"series": "Capture at the levels of Na_Zn–v_Zn in wurtzite ZnO", "what_changes": "the charge", "about": "These values are gathered from the members' own records, and the series may have further members that aren't given here. A pair of members is compared in the methods that have both. The methods disagree on it if two put it in opposite orders, each by more than any stated margin, and it's otherwise too close to tell if one is within that margin. Signs are counted likewise. A percentage is null where the mean size is within the margin. Agreement between methods doesn't show that they're right.", "quantities": [{"quantity": "the level above the valence band, in eV", "methods_and_checks": ["DFT, in supercells of 120 to 224 sites, with the screened hybrid HSE06, r²SCAN with 1/ε∞ of exact exchange (DD-r²SCAN), the middle-range hybrid HISS and plain r²SCAN. Each has its own band edges and its own curves, along the line between the two charges' minima. A small v is a vacancy. HSE06's levels passed their lab check, missing 55 measured ones, mostly in Si, Ge and GaN, by 0.13 eV on average (10% of the gap), while HISS's and r²SCAN's failed it. HSE06's differences within a host missed by 0.14 eV, nearly their own mean size, its only three in oxides were about 0.4 eV too shallow, and no gate oxide or silicon nitride was checked."], "members": [{"member": "(0/-1)", "note": "-1 is never the stable charge.", "HSE06": 1.24, "DD-r²SCAN": 1.66, "HISS": 1.68, "r²SCAN": 0.27}, {"member": "(-2/-3)", "note": "Its own record has further notes.", "HSE06": 1.82, "DD-r²SCAN": 2.36, "HISS": 2.41, "r²SCAN": 0.95}], "agreement": {"margin": 0.03, "all methods": {"on_each_member's_sign": {"disagree": 0}, "on_each_pair's_order": {"disagree": 0}}, "DD-r²SCAN against HSE06": {"on_each_member's_sign": {"disagree": 0}, "on_each_pair's_order": {"disagree": 0}, "mean_difference": 0.48, "mean_absolute_difference_as_percent_of_the_mean_size": 31.4, "mean_absolute_difference_in_changes_between_members_as_percent_of_their_mean_size": 20.7}, "HISS against HSE06": {"on_each_member's_sign": {"disagree": 0}, "on_each_pair's_order": {"disagree": 0}, "mean_difference": 0.515, "mean_absolute_difference_as_percent_of_the_mean_size": 33.7, "mean_absolute_difference_in_changes_between_members_as_percent_of_their_mean_size": 25.9}, "r²SCAN against HSE06": {"on_each_member's_sign": {"disagree": 0}, "on_each_pair's_order": {"disagree": 0}, "mean_difference": -0.92, "mean_absolute_difference_as_percent_of_the_mean_size": 60.1, "mean_absolute_difference_in_changes_between_members_as_percent_of_their_mean_size": 17.2}}}, {"quantity": "the mean of the two charges' relaxation energies, in eV", "methods_and_checks": ["DFT, in supercells of 120 to 224 sites, with the screened hybrid HSE06, r²SCAN with 1/ε∞ of exact exchange (DD-r²SCAN), the middle-range hybrid HISS and plain r²SCAN. Each has its own band edges and its own curves, along the line between the two charges' minima. A small v is a vacancy. These missed their lab check: 20 in HSE06, mostly in GaN, were too large by 0.17 eV on average (53% of their mean), as an offset and not a factor, though changes within a host were good to 28%."], "members": [{"member": "(0/-1)", "note": "-1 is never the stable charge. HSE06's and r²SCAN's rest on an extended curve.", "HSE06": 1.44, "DD-r²SCAN": 1.41, "HISS": 1.65}, {"member": "(-2/-3)", "note": "Its own record has further notes. r²SCAN's rests on an extended curve.", "HSE06": 1.03, "DD-r²SCAN": 1.18, "HISS": 1.35}]}, {"quantity": "the classical barrier to capturing an electron, in eV, where the level is in the gap and the curves give one under 2.5", "methods_and_checks": ["DFT, in supercells of 120 to 224 sites, with the screened hybrid HSE06, r²SCAN with 1/ε∞ of exact exchange (DD-r²SCAN), the middle-range hybrid HISS and plain r²SCAN. Each has its own band edges and its own curves, along the line between the two charges' minima. A small v is a vacancy. These missed their lab check: half of 16 in HSE06 were 0.12 to 2.3 eV where the measured activation energy is under 0.09, so a high one doesn't show that the real capture is slow."], "members": [{"member": "(0/-1)", "note": "-1 is never the stable charge.", "HSE06": 0.01, "DD-r²SCAN": 0.0, "HISS": 0.0, "r²SCAN": 0.01}, {"member": "(-2/-3)", "note": "Its own record has further notes.", "HSE06": 0.06, "DD-r²SCAN": 0.01, "HISS": 0.01, "r²SCAN": 0.07}], "agreement": {"margin": 0.03, "all methods": {"on_each_member's_sign": {"agree": 0, "disagree": 0}, "on_each_pair's_order": {"agree": 0, "disagree": 0}}, "DD-r²SCAN against HSE06": {"on_each_member's_sign": {"agree": 0, "disagree": 0}, "on_each_pair's_order": {"agree": 0, "disagree": 0}, "mean_difference": -0.03, "mean_absolute_difference_as_percent_of_the_mean_size": 85.7, "mean_absolute_difference_in_changes_between_members_as_percent_of_their_mean_size": 80.0}, "HISS against HSE06": {"on_each_member's_sign": {"agree": 0, "disagree": 0}, "on_each_pair's_order": {"agree": 0, "disagree": 0}, "mean_difference": -0.03, "mean_absolute_difference_as_percent_of_the_mean_size": 85.7, "mean_absolute_difference_in_changes_between_members_as_percent_of_their_mean_size": 80.0}, "r²SCAN against HSE06": {"on_each_member's_sign": {"disagree": 0}, "on_each_pair's_order": {"disagree": 0}, "mean_difference": 0.005, "mean_absolute_difference_as_percent_of_the_mean_size": 14.3, "mean_absolute_difference_in_changes_between_members_as_percent_of_their_mean_size": 20.0}}}, {"quantity": "the classical barrier to capturing a hole, in eV, where the level is in the gap and the curves give one under 2.5", "methods_and_checks": ["DFT, in supercells of 120 to 224 sites, with the screened hybrid HSE06, r²SCAN with 1/ε∞ of exact exchange (DD-r²SCAN), the middle-range hybrid HISS and plain r²SCAN. Each has its own band edges and its own curves, along the line between the two charges' minima. A small v is a vacancy. These missed their lab check: half of 16 in HSE06 were 0.12 to 2.3 eV where the measured activation energy is under 0.09, so a high one doesn't show that the real capture is slow."], "members": [{"member": "(0/-1)", "note": "-1 is never the stable charge. HSE06's, DD-r²SCAN's, HISS's and r²SCAN's rest on an extended curve.", "HSE06": 0.0, "DD-r²SCAN": 0.01, "HISS": 0.0, "r²SCAN": 0.04}, {"member": "(-2/-3)", "note": "Its own record has further notes. HSE06's is 0.2 to 0.5, by where the extension begins. DD-r²SCAN's, HISS's and r²SCAN's rest on an extended curve. In HSE06 the range of the hole's barrier includes an extension from a point at which two orbitals seem to mix, which tends to be too high."}]}]}